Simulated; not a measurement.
{"material": "amorphous Sn₅₁Zn₂₂W₂₀Ga₇ oxide", "nominal_atomic_percent": {"Ga": 2.38, "O": 66.04, "Sn": 17.32, "W": 6.79, "Zn": 7.47}, "how_its_cells_were_made": "The learned potential PET-MAD-S 1.6 cooled 6 melts of about 100 atoms (starting temperature 3000 to 3600 K) at 66 to 80 K/ps, with its pressure corrected to DFT's, to 45% of their starting temperature, and then to 300 K in a few ps. VASP, in r²SCAN+rVV10 without spin, then relaxed each glass's atoms and volume at 0 K. Springs kept the hot anions from pairing. So fast a quench leaves more disorder than a real glass has, and the composition may really crystallise or unmix.", "cell": "Number 2 of 6. One cell's values scatter about the glass's.", "atoms_in_the_cell": {"Ga": 2, "O": 66, "Sn": 17, "W": 7, "Zn": 8}, "structure": {"method": "A learned potential's quench, last relaxed in r²SCAN+rVV10 by our DFT code.", "cubic_cell_side_angstrom": 10.981, "positions_angstrom": {"Ga": [[8.77, 5.61, 7.72], [1.24, 2.6, 9.96]], "O": [[1.52, 4.48, 9.64], [9.28, 1.27, 6.61], [3.25, 3.7, 2.77], [7.2, 10.75, 7.56], [3.88, 5.37, 5.65], [3.07, 0.41, 4.41], [6.39, 1.75, 2.81], [7.22, 8.66, 5.66], [9.43, 7.69, 0.99], [0.59, 10.59, 2.63], [2.99, 3.77, 7.52], [7.4, 7.78, 3.26], [5.99, 4.35, 6.96], [3.3, 2.41, 10.0], [2.05, 6.04, 2.89], [6.19, 4.58, 3.79], [5.76, 10.96, 5.47], [6.91, 2.27, 5.67], [1.85, 8.49, 6.73], [5.42, 10.32, 2.81], [7.78, 6.19, 5.98], [10.43, 6.07, 8.33], [3.15, 5.1, 0.64], [9.44, 6.06, 3.88], [3.75, 8.69, 1.24], [0.84, 10.63, 5.45], [0.2, 5.49, 0.84], [9.06, 4.11, 6.58], [1.4, 0.64, 9.87], [4.9, 1.83, 7.84], [4.09, 1.32, 1.73], [9.78, 7.91, 5.92], [3.52, 7.52, 9.71], [7.97, 5.03, 1.23], [0.45, 2.78, 8.07], [2.36, 6.22, 7.93], [4.38, 2.72, 5.11], [6.95, 0.93, 10.59], [4.0, 10.08, 7.8], [4.5, 10.58, 10.42], [6.19, 8.78, 8.85], [1.66, 2.98, 0.93], [9.98, 10.26, 0.66], [5.76, 3.74, 0.88], [0.35, 2.24, 5.06], [0.3, 3.98, 3.05], [8.59, 3.56, 3.97], [4.33, 8.56, 5.79], [7.74, 3.44, 9.74], [1.08, 8.08, 1.75], [9.14, 0.68, 9.52], [5.05, 4.8, 9.37], [8.2, 10.95, 4.44], [9.1, 9.03, 9.34], [10.9, 10.5, 7.79], [10.37, 2.78, 10.49], [6.68, 9.48, 0.44], [8.51, 2.22, 1.35], [9.7, 8.78, 3.47], [2.6, 8.77, 3.91], [0.63, 8.47, 9.92], [2.4, 0.9, 7.18], [7.95, 6.12, 9.25], [4.41, 6.85, 3.02], [6.04, 6.92, 0.31], [0.7, 5.09, 5.8]], "Sn": [[3.42, 0.67, 8.97], [5.74, 9.36, 6.93], [10.78, 10.27, 9.74], [2.83, 10.12, 5.99], [7.24, 3.5, 2.35], [10.38, 4.0, 4.85], [4.21, 5.04, 3.81], [0.92, 4.77, 7.72], [7.33, 4.24, 5.46], [3.27, 5.51, 9.63], [5.68, 0.27, 1.05], [4.99, 8.51, 10.53], [3.84, 3.09, 0.86], [0.41, 1.21, 6.83], [4.84, 1.04, 3.88], [7.56, 10.19, 9.56], [6.67, 5.16, 10.5]], "W": [[8.71, 2.2, 10.55], [4.52, 3.26, 6.85], [1.4, 4.62, 1.79], [7.74, 0.71, 5.96], [2.89, 7.79, 2.53], [10.65, 9.21, 2.01], [8.54, 7.45, 4.75]], "Zn": [[9.88, 7.3, 9.92], [0.03, 9.15, 6.42], [7.49, 7.81, 1.3], [1.91, 8.06, 8.63], [9.53, 5.98, 1.88], [3.16, 7.01, 6.24], [6.65, 9.51, 3.95], [1.18, 0.85, 3.92]]}}, "density": {"method": "The volume that VASP's r²SCAN+rVV10 gave after the learned potential's quench.", "known_error": "It was 4% from the measured density (root mean square) in 45 oxide glasses and dense films.", "g_per_cm3": 6.3}, "thermal_conductivity": {"method": "Calculated by the harmonic theory of Allen and Feldman, in r²SCAN+rVV10 without spin, by our plane-wave PAW DFT code. That relaxed the cell's atoms again at its volume, to 0.003 eV/Å, and found its force constants by perturbation theory, at 500 eV and Γ. They were interpolated to 4×4×4 wavevectors, with the long-ranged forces of the Born charges. A mode's diffusivity sums its couplings to the others by the heat flux, and we gave that sum's delta function a Gaussian's standard deviation of 1.1 meV, which is four spacings of the lower half of the modes. The modes have Bose–Einstein statistics, and the structure is frozen at every temperature. Anharmonicity, the long free paths of sound waves, any electrons' heat and a film's interfaces are left out.", "known_error": "It usually reads low, and it failed its check on films. For about 55 bulk oxide glasses at room temperature, it gave a median 0.8 of the measured value, and 0.65 to 1.1 for eight in ten. About a quarter of those were measured as diffusivities, which we multiplied by our own heat capacities. For 19 oxide and nitride films the median was 0.8 too, but that range was 0.5 to 1.6, and it predicted the changes between one laboratory's films no better than assuming none. In–Zn and In–Ga–Zn oxides read 0.45 to 0.75, and no oxide of Hf or Zr could be checked. Other temperatures are nearly unchecked, and the cold values can be much lower still, as Si₃N₄'s was at 100 K.", "at_300_k_w_per_m_k": 0.667, "along_x_y_and_z_at_300_k_w_per_m_k": [0.671, 0.67, 0.66], "by_temperature_w_per_m_k": {"100 K": 0.37, "150 K": 0.489, "200 K": 0.57, "250 K": 0.627, "300 K": 0.667, "400 K": 0.718, "500 K": 0.747, "600 K": 0.764}}, "dielectric_response": {"method": "Perturbation theory in r²SCAN+rVV10 by our DFT code, on a shifted 2×2×2 mesh, with the ions' part from the harmonic modes at Γ. One soft mode can dominate that part in a cell.", "known_error": "These weren't themselves checked against measurements. In 356 oxide cells both constants were a median 2% above those of a method in VASP, whose static constant erred by about 25% against measured oxides. That one was 1.6 to 1.8 times too high for five of nine films with much La or Zr, and only 0.4 to 0.6 of the four highest measured constants, those of Nb₂O₅, SrTa₂O₆, LaLuO₃ and a bismuth borate.", "electronic_dielectric_constant": 4.04, "static_dielectric_constant": 13.2, "mean_born_charges_e": {"Ga": 3.3, "O": -2.04, "Sn": 4.21, "W": 5.52, "Zn": 2.22}}, "run_times": ["r²SCAN+rVV10 relaxation, perturbation theory with a field and Allen–Feldman sums in our DFT code (100 atoms): 606 s on 16 vCPUs (AMD EPYC)."]}